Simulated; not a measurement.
{"formula": "GeI2", "space_group": "P-3m1", "property": "relaxed structure and ground state", "method": {"name": "r²SCAN", "program": "dft", "spin_orbit_shift_from": {"band gap": "r²SCAN+SOC", "formation energy": "r²SCAN+SOC"}, "in_general": "The crystal is relaxed with density functional theory in a plane-wave PAW code, using r²SCAN, a meta-GGA functional, with spin. DFT starts from a learned potential's guess (PET-MAD or PET-OMat) where that lies near the starting structure, and from the starting structure too where the guess goes far. A few collinear magnetic orders are tried wherever a moment survives, and the relaxation keeps the starting symmetry unless such an order lowers it. All this is at 0 K, for perfectly ordered crystals, without zero-point energy, spin–orbit coupling, a Hubbard U or long-range dispersion forces."}, "structure": {"cell": {"a": 4.267, "c": 7.169}, "sites": [["Ge", "1a", 0, 0, 0], ["I", "2d", "1/3", "2/3", 0.2428]], "relaxed_in": "r²SCAN", "starting_structure": "a calculated one from the Materials Cloud three-dimensional crystals database, as copied in the data set Massive Atomic Diversity", "before_relaxation": {"space_group": "P-3m1", "cell": {"a": 4.191, "c": 6.873}, "sites": [["Ge", "1a", 0, 0, 0], ["I", "2d", "1/3", "2/3", 0.252]]}}, "values": {"volume_Å3_per_atom": 37.69, "density_g_per_cm3": 4.79, "formation_energy_eV_per_atom": -0.31, "cohesive_energy_eV_per_atom": 2.44, "band_gap_eV": 2.26, "least_direct_gap_eV": 2.39, "formation_energy_with_spin_orbit_eV_per_atom": -0.297, "band_gap_with_spin_orbit_eV": 2.13, "magnetic_order": "none"}, "notes_on_the_results": {"notes": ["Relaxed GeI₂: space group P-3m1, 3 atoms in the primitive cell, 37.69 Å³ per atom, 4.79 g/cm³", "Neighbours: Ge has 6 I at 3.02 Å [GeI₆ octahedron]. I has 3 Ge at 3.02 Å.", "The strongest bonds, judged by their lengths, form layers, and the shortest contact between those is I–I at 4.44 Å.", "Formation energy: −0.310 eV per atom, from Ge (space group Fd-3m) and solid I₂ (space group Cmce).", "Magnetism: no moments survive from a start with parallel spins.", "Band gap (r²SCAN): 2.26 eV, indirect, from a point near k = (0.1, 0.05, 0.43) to A. At their nearest, the two edges' k-points lie 0.23 Å⁻¹ apart. The least direct gap is 2.39 eV, at A. Here k is in the reciprocal axes of the conventional cell.", "Band gap in r²SCAN, with spin–orbit coupling: 2.13 eV, against 2.26 eV without it. With it the least direct gap is 2.22 eV.", "In r²SCAN the coupling raises the formation energy by 0.013 eV per atom, to −0.297."]}, "run_times": {"this_calculation": ["r²SCAN single point, 2 runs (3 atoms): 3 s (75 k-points) and 5 s (108 k-points, spin-polarised) on 4 vCPUs (AMD EPYC).", "r²SCAN relaxation, 2 runs (3 atoms): 5 s (108 k-points, 6 steps) and 7 s (450 k-points, 3 steps) on 4 vCPUs (AMD EPYC).", "r²SCAN single point with band energies, 3 runs (3 atoms, 108 k-points): from 3 s (bands at 11 k-points) to 5 s (bands at 70 k-points) on 4 vCPUs (AMD EPYC), summing to 11 s.", "r²SCAN+SOC single point with band energies, 2 runs (3 atoms, 75 k-points): 4 s (bands at 8 k-points) and 7 s (with a search for the band edges over many further k-points) on 4 vCPUs (AMD EPYC).", "Together these used 2.8 vCPU-minutes."]}}